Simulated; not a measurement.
{"formula": "HfFeRhAl", "space_group": "F-43m", "property": "phonon spectrum", "method": {"name": "harmonic phonons by finite displacements in r²SCAN", "program": "The DFT code for the forces and phonopy 4.13 for the interpolation, with our own scripts for the force constants and sums", "known_error": "In our tests of r²SCAN on magnetic insulators, mostly with a U, the highest optical frequency at Γ, without any longitudinal shift, was typically 1% from the measured one and at worst 35% (17 crystals), and the entropy, which lacks the spins' part, up to 22% too low (4)."}, "notes": ["The force constants are from frozen waves at 4 distinct wavevectors, on a superlattice that is at least 8 Å across.", "Its magnetic state has less symmetry than its space group, as has any distortion that comes with it, which can split modes, and where it makes two kinds of one named point, the softer is listed.", "On a superlattice under 10 Å across the displacements may be off by 5% or more, since it has few of the long waves on which they rest.", "The sums over the modes are given whether or not the crystal survives to each temperature, and leave out anharmonicity, thermal expansion and the spins' part.", "An instability between the calculated wavevectors could be missed, as could a weak one to a uniform strain.", "The Debye temperature is that of a Debye spectrum with the same mean frequency, and can lie far from the usual one, which rests on the sound waves.", "The dispersion's lines are in the reciprocal axes of the conventional cell, and run from Γ up to the wave that doubles the primitive cell. A point with * is interpolated, which is least sure for the lowest branches, and can make a real mode imaginary. On a superlattice under 10 Å across, a low mode with * can be off by half or more, as one was in our test of HfVGe. The moments make some equivalent directions unlike. Each line is only one of those, and its indices don't say which. Without the LO–TO splitting, its longitudinal modes may be too low at ζ = 0, and any interpolated point is less sure.", "The values leave out spin–orbit coupling.", "The remaining notes are on the crystal's structure and ground state.", "r²SCAN puts the magnetic metals Cr, Fe and Co too low in energy beside many of their compounds, so one that has been made can seem unstable, most of all where that element is among its competing phases.", "r²SCAN can choose the wrong magnetic order, or give one to a crystal that really has none."], "caution": "Some of these results are doubtful; see the notes after them.", "structure": {"cell": {"a": 6.133}, "sites": [["Hf", "4a", 0, 0, 0], ["Fe", "4c", 0.25, 0.25, 0.25], ["Rh", "4d", 0.75, 0.75, 0.75], ["Al", "4b", 0.5, 0.5, 0.5]], "relaxed_in": "r²SCAN", "starting_structure": "a calculated one from the Open Quantum Materials Database"}, "values": {"has_imaginary_modes": false, "highest_frequency_cm-1": 348, "optical_frequencies_at_gamma_cm-1": [199, 199, 199, 240, 241, 241, 293, 294, 294], "frequencies_at_zone_boundary_cm-1": {"L": [107, 107, 163, 190, 190, 196, 219, 219, 245, 294, 294, 307], "X": [119, 119, 142, 179, 179, 200, 219, 219, 244, 298, 298, 348]}, "dispersion_cm-1": {"(ζ, 0, 0)": {"ζ = 0": [0, 0, 0, 199, 199, 199, 240, 241, 241, 293, 294, 294], "ζ = 1/4*": [43, 44, 79, 194, 195, 199, 238, 239, 240, 294, 294, 298], "ζ = 1/2*": [82, 84, 135, 183, 185, 196, 232, 235, 236, 294, 295, 315], "ζ = 3/4*": [110, 111, 146, 176, 178, 199, 224, 226, 239, 296, 297, 337], "ζ = 1": [119, 119, 142, 179, 179, 200, 219, 219, 244, 298, 298, 348]}, "(ζ, ζ, 0)": {"ζ = 0": [0, 0, 0, 199, 199, 199, 240, 241, 241, 293, 294, 294], "ζ = 1/4*": [56, 62, 100, 191, 191, 197, 234, 240, 243, 293, 295, 300], "ζ = 1/2*": [102, 107, 149, 181, 192, 192, 219, 237, 240, 296, 304, 307], "ζ = 3/4*": [116, 131, 137, 184, 185, 200, 215, 226, 241, 298, 300, 333], "ζ = 1": [119, 119, 142, 179, 179, 200, 219, 219, 244, 298, 298, 348]}, "(ζ, ζ, ζ)": {"ζ = 0": [0, 0, 0, 199, 199, 199, 240, 241, 241, 293, 294, 294], "ζ = 1/8*": [39, 39, 64, 195, 197, 197, 238, 239, 243, 293, 294, 296], "ζ = 1/4*": [73, 74, 120, 189, 194, 194, 232, 232, 247, 293, 294, 301], "ζ = 3/8*": [98, 98, 156, 189, 191, 191, 223, 224, 248, 294, 294, 306], "ζ = 1/2": [107, 107, 163, 190, 190, 196, 219, 219, 245, 294, 294, 307]}}, "density_of_states": {"bin_width_cm-1": 20, "percent_of_modes": [0, 0, 1, 1, 3, 10, 5, 6, 2, 22, 6, 17, 4, 0, 13, 9, 3, 0]}, "mean_frequency_cm-1": 210, "mean_frequency_by_element_cm-1": {"Hf": 145, "Fe": 221, "Rh": 183, "Al": 291}, "debye_temperature_of_the_mean_frequency_K": 403, "widest_gap_cm-1": 42, "branch_groups": [{"branches": 3, "range_cm-1": [0, 164], "kinetic_energy_percent": {"Hf": 73, "Rh": 19}}, {"branches": 3, "range_cm-1": [174, 204], "kinetic_energy_percent": {"Rh": 67, "Hf": 18, "Fe": 11}}, {"branches": 3, "range_cm-1": [214, 248], "kinetic_energy_percent": {"Fe": 81, "Rh": 11}}, {"branches": 3, "range_cm-1": [290, 348], "kinetic_energy_percent": {"Al": 90}}], "zero_point_energy_meV_per_atom": 39.1, "vibrational_free_energy_meV_per_atom": {"50 K": 39, "100 K": 37, "200 K": 23, "298 K": 0, "600 K": -115, "1000 K": -325}, "vibrational_entropy_J_per_K_mol_atoms": {"50 K": 1.4, "100 K": 6.9, "200 K": 18.7, "298 K": 27.4, "600 K": 43.9, "1000 K": 56.5}, "isochoric_heat_capacity_J_per_K_mol_atoms": {"50 K": 3.9, "100 K": 12.6, "200 K": 20.5, "298 K": 22.7, "600 K": 24.4, "1000 K": 24.7}, "isochoric_specific_heat_at_298_K_J_per_g_K": 0.25, "mean_on_site_force_constant_N_per_m": {"Hf": 249, "Fe": 165, "Rh": 214, "Al": 138}, "rms_displacement_along_one_axis_at_298_K_Å": {"Hf": 0.054, "Fe": 0.06, "Rh": 0.055, "Al": 0.067}, "rms_displacement_along_one_axis_at_0_K_Å": {"Hf": 0.027, "Fe": 0.038, "Rh": 0.031, "Al": 0.047}}, "ground_state": {"method": "r²SCAN", "program": "dft", "energy_above_hull_meV_per_atom": 60, "magnetic_order": "antiferromagnetic"}, "notes_on_the_results": {"notes": ["With so small a gap the electrons are smeared by 0.15 eV, as a metal's are, which can put some of them across it.", "The band gap in r²SCAN is too small for Born charges, so the LO–TO splitting is left out near Γ, and the top of each band of modes may be too low. So may the highest frequency, and any gap between the bands may be too wide or not be real.", "The zone's boundary is listed only where a wave doubles the cell. The softest mode there has 68% of its kinetic energy on Hf and 26% on Rh, and moves the atoms mostly across the wavevector. Hf moves furthest.", "The forces are those of its calculated antiferromagnetic order at 0 K.", "The remaining notes are on the crystal's structure and ground state.", "Calculated moments can open a gap as narrow as this crystal's in one that is really a metal, as r²SCAN's do in TaSe₂, though a real gap may also be wider."]}, "run_times": {"this_property": ["r²SCAN single point, 29 runs (spin-polarised): from 21 s (8 atoms, 1,372 k-points) to 3.4 min (16 atoms, 686 k-points) on 16 vCPUs (AMD EPYC), summing to 59 min.", "phonopy, phonon spectrum and thermal properties from given force constants (4 atoms): 2 s on 4 vCPUs (AMD EPYC).", "phonopy, phonon density of states from given force constants (4 atoms): 2 s on 4 vCPUs (AMD EPYC).", "phonopy, phonon dispersion from given force constants (4 atoms): 2 s on 4 vCPUs (AMD EPYC).", "Together these used 16 vCPU-hours."]}}